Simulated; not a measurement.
{"formula": "TlCuCdS2", "space_group": "P2/c", "property": "relaxed structure and formation energy", "method": {"name": "r²SCAN+rVV10", "program": "our DFT code"}, "notes": ["A learned potential took the relaxation's first steps, and DFT finished it. No distortion of lower symmetry was looked for, except any that an order of spins or orbitals brings, so the crystal may be unstable against one.", "The values with spin–orbit coupling rest on a further run, with no atom moved. All the others leave it out. In our tests on six compounds, our DFT code and VASP differed by 0.01 eV per atom on average in the coupling's effect on the formation energy.", "The hull is built from a list of measured and predicted phases of these elements, in the same method. Most of those were relaxed by a learned potential and then loosely by DFT, which in a few left the potential's cell as it was.", "In our tests the cohesive energies of 22 transition metals missed by 0.4 eV per atom on average, and a compound carries its elements' errors in proportion.", "Without spin–orbit coupling, which lowers free atoms of Tl, Pb, Bi and Po, the cohesive energy is too high.", "Our list of phases has no other structure of this formula, so none was compared.", "r²SCAN+rVV10 puts Cu's and Ag's filled d levels too high, so such a compound's gap is typically 0.6 to 1.1 eV too narrow, and can close.", "With spin–orbit coupling a gap in r²SCAN+rVV10 is usually too narrow, so it needn't be nearer the real one than the gap without."], "values": {"formation_energy_eV_per_atom": -0.455, "energy_above_hull_meV_per_atom": 72, "cohesive_energy_eV_per_atom": 3.25, "band_gap_eV": 1.51, "gap_is_direct": false, "least_direct_gap_eV": 2.06, "density_g_per_cm3": 6.11, "volume_Å3_per_atom": 24.14, "magnetic_order": "none", "formation_energy_with_spin_orbit_eV_per_atom": -0.422, "band_gap_with_spin_orbit_eV": 1.41, "least_direct_gap_with_spin_orbit_eV": 1.95, "dimensions_of_bonding": 3, "is_polar": false, "nearest_neighbours_Å": {"Cu–S": 2.13, "Cd–S": 2.59, "Tl–S": 3.2}, "neighbours": {"Tl": "6 S (2 at 3.20, 2 at 3.22 and 2 at 3.34 Å) and 2 Cu at 3.61 Å [TlS₆ octahedron, angles 73 to 105°]", "Cu": "2 S at 2.13 Å (180° apart), 4 Cd (2 at 3.06 and 2 at 3.18 Å), 2 Cu at 3.45 Å and 2 Tl at 3.61 Å", "Cd": "4 S (2 at 2.59 and 2 at 2.60 Å) and 4 Cu (2 at 3.06 and 2 at 3.18 Å)", "S": "1 Cu at 2.13 Å, 2 Cd at 2.59 and 2.60 Å and 3 Tl (1 at 3.20, 1 at 3.22 and 1 at 3.34 Å)"}, "shortest_distances_of_other_pairs_Å": {"Cd–Cd": 3.45, "Tl–Cd": 3.85}, "lowest_mixture_of_other_formulas": [{"formula": "TlCuS", "space_group": "Pnma", "share_of_atoms": 0.6, "formation_energy_eV_per_atom": -0.354, "structure_is_by_analogy": true}, {"formula": "CdS", "space_group": "P6_3mc", "share_of_atoms": 0.4, "formation_energy_eV_per_atom": -0.786, "structure_is_from": "the Materials Project"}], "energy_above_that_mixture_meV_per_atom": 72}, "structure": {"cell": {"a": 7.003, "b": 5.202, "c": 6.892, "beta": 105.94}, "sites": [["Tl", "2e", 0, 0.2948, 0.25], ["Cu", "2b", 0.5, 0.5, 0], ["Cd", "2f", 0.5, 0.9858, 0.25], ["S", "4g", 0.2683, 0.222, 0.942]], "relaxed_in": "r²SCAN+rVV10", "before_relaxation": {"source": "a calculated one from the Alexandria database", "space_group": "P2/c", "cell": {"a": 7.054, "b": 5.269, "c": 7.187, "beta": 103.78}, "sites": [["Tl", "2e", 0, 0.3157, 0.25], ["Cu", "2b", 0.5, 0.5, 0], ["Cd", "2f", 0.5, 0.9906, 0.25], ["S", "4g", 0.2743, 0.2177, 0.9513]]}}, "notes_on_the_results": {"notes": ["Through its 6 S, Tl shares edges with 6 Tl and 2 Cd, and corners with 8 Cd. Through its 4 S, Cd shares edges with 2 Tl and 2 Cd, and corners with 8 Tl. That count leaves out Cu.", "The formation energy is relative to hcp Tl, fcc Cu, hcp Cd and orthorhombic S₈.", "No moments survive from a start with parallel spins.", "The band gap is indirect, from the zone-boundary point k = (0, 0.5, 0) to Γ. The least direct gap lies at a point near k = (0.14, 0.38, −0.24). Here k is in the reciprocal axes of the conventional cell."], "on_the_method": {"known_error": "On compounds with a large volume per atom in our tests, it missed measured formation enthalpies by 0.06 eV per atom and volumes by 1.7% on average. Its competing phases and elements may have used any of our builds. Put on one zero, their energies agreed within 0.13 meV per atom in nine of ten, but about one magnetic run in fifty ended in another state."}}, "run_times": {"relaxation_and_ground_state": ["The learned potential PET-MAD, first guess at the structure, which DFT may not use (10 atoms): 15 s on 4 vCPUs (AMD EPYC).", "Our DFT code, r²SCAN+rVV10 single point, 2 runs (10 atoms): 6 s (24 k-points) and 20 s (48 k-points, spin-polarised) on 4 vCPUs (Intel Xeon).", "Our DFT code, r²SCAN+rVV10 relaxation, 2 runs (10 atoms): 10 s (48 k-points, 8 steps) and 14 s (168 k-points, 2 steps) on 16 vCPUs (Intel Xeon).", "Our DFT code, r²SCAN+rVV10 single point with band energies (10 atoms, 48 k-points, bands at 101 k-points): 14 s on 16 vCPUs (Intel Xeon).", "Our DFT code, r²SCAN+rVV10 single point with band energies, 2 runs (10 atoms, 48 k-points): 16 s (bands at 31 k-points) and 17 s (bands at 15 k-points) on 4 vCPUs (Intel Xeon).", "Our DFT code, r²SCAN+rVV10+SOC single point with band energies, 2 runs (10 atoms, 24 k-points): 8 s (with a search for the band edges over many further k-points) and 10 s (bands at 14 k-points) on 16 vCPUs (Intel Xeon).", "Together these used 20 vCPU-minutes."]}}